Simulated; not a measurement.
{"formula": "Ru2AlSb", "space_group": "Fm-3m", "property": "plasma frequency and Fermi velocity", "method": {"name": "r²SCAN", "program": "The DFT code and BoltzTraP2 26.3.1", "known_error": "In our tests on 28 metals, its plasma frequencies missed the measured ones by 13% in the median and were mostly too high, most of all in the magnets Fe and FeSn, at 1.7 and 2.6 times the measured."}, "notes": ["BoltzTraP2 interpolated the bands from 752 irreducible k-points. The sums over the Fermi surface are at 300 K, without spin–orbit coupling. The plasma frequency is Drude's, unscreened. All electrons are taken to have one mean free path λ, which isn't calculated. Correlations that make electrons heavier are left out."], "values": {"plasma_frequency_eV": 3.53, "rms_fermi_velocity_1e5_m_per_s": 8.87, "resistivity_times_mean_free_path_1e-16_ohm_m2": 37.1}, "structure": {"cell": {"a": 6.196}, "sites": [["Ru", "8c", 0.25, 0.25, 0.25], ["Al", "4a", 0, 0, 0], ["Sb", "4b", 0.5, 0.5, 0.5]], "relaxed_in": "r²SCAN", "starting_structure": "a calculated one from the Alexandria database"}, "ground_state": {"method": "r²SCAN", "program": "dft", "energy_above_hull_meV_per_atom": 100, "magnetic_order": "none"}, "notes_on_the_results": {"notes": ["On their own k-mesh, these sums have 0.090 states per eV and atom at the Fermi level."]}, "run_times": {"this_property": ["r²SCAN single point with band energies, 7 runs (4 atoms, 9×9×9 k-mesh): from 5 s (bands at 56 k-points) to 10 s (bands at 752 k-points) on 4 vCPUs (AMD EPYC), summing to 51 s.", "BoltzTraP2, band interpolation and Boltzmann transport, 4 runs (4 atoms, 4 bands): from 12 s (286 irreducible k-points) to 25 s (752 irreducible k-points) on 4 vCPUs (Intel Xeon), summing to 65 s.", "Together these used 7.7 vCPU-minutes."]}}